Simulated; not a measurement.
{"formula": "Bi4AuTe7", "space_group": "P-3m1", "property": "orbital make-up of the electronic states", "method": {"name": "r²SCAN+rVV10, with Löwdin's projections of the states", "program": "our DFT code", "known_error": "In our tests on 61 crystals, our DFT code and VASP agreed within 0.05 eV on a centre and 1 point on a share nine times in ten, but another choice of orbitals often changes a share by 10 to 60% of itself, and typically moves a centre by 0.1 eV, or by 0.3 for an early metal's d and 0.7 for a metal's p."}, "notes": ["Our DFT code projects the states on free atoms' orbitals, made orthogonal by Löwdin's method, and our own script averages over energy, so counts and shares are approximate.", "A shell's centre is the mean energy of the middle 80% of its filled states, over all its element's atoms, and its marks are the means around their 10% and 90% points. Its count includes its share of the bonds, so a formally empty shell has one too.", "Energies are from the Fermi level, and states are counted down to −12 eV, or −17 for Bi 6s, Bi 6p, Te 5s and Te 5p. A shell may have gaps between its marks, so its centre is a mean and needn't be a level. Weight in a distant band can pull a mark far out, and the centre too.", "Densities of states are of both spins, and are converged to about 5%, except beside narrow peaks and in dips. Those at the Fermi level are averaged over about 0.1 eV, so beside a steep edge they take in its tail.", "The rest of the states lies in shells that aren't named, such as most elements' outer s, or in no orbital, as between the atoms. Most metals' empty p shells aren't projected on, so their neighbours' counts and shares take in part of that weight.", "These states are calculated without spin–orbit coupling, which would split Au 5d, Bi 6p and Te 5p."], "structure": {"cell": {"a": 4.348, "c": 23.985}, "sites": [["Bi", "2d", "1/3", "2/3", 0.146], ["Bi", "2d", "1/3", "2/3", 0.414], ["Au", "1a", 0, 0, 0], ["Te", "1b", 0, 0, 0.5], ["Te", "2c", 0, 0, 0.2193], ["Te", "2d", "1/3", "2/3", 0.6586], ["Te", "2d", "1/3", "2/3", 0.9377]], "relaxed_in": "r²SCAN+rVV10", "starting_structure": "a calculated one from the Alexandria database"}, "values": {"filled_shells": {"Bi 6s": {"electrons_per_atom": 1.9, "centre_eV": -11.0, "lower_mark_eV": -13.1, "upper_mark_eV": -5.2}, "Bi 6p": {"electrons_per_atom": 2.7, "centre_eV": null, "lower_mark_eV": null, "upper_mark_eV": -1.6}, "Au 5d": {"electrons_per_atom": 9.7, "centre_eV": -4.05, "lower_mark_eV": -5.0, "upper_mark_eV": -2.3}, "Te 5s": {"electrons_per_atom": 1.9, "centre_eV": -10.99, "lower_mark_eV": -12.7, "upper_mark_eV": -7.2}, "Te 5p": {"electrons_per_atom": 4.3, "centre_eV": -2.56, "lower_mark_eV": -5.4, "upper_mark_eV": -0.6}}, "states_at_the_fermi_level_per_eV_per_atom": 0.59, "mean_states_per_eV_per_atom_in_ranges_from_the_fermi_level": {"−1.5 to 0 eV": 0.61, "−0.3 to 0 eV": 0.69, "0 to 0.3 eV": 0.27, "0 to 1.5 eV": 0.26}, "shares_at_the_fermi_level_percent": {"Te 5p": 73, "Au 5d": 10, "Bi 6p": 7, "Bi 6s": 6, "Te 5s": 1, "the rest": 2}, "states_at_the_fermi_level_per_eV_per_atom_of_its_element": {"Bi 6s": 0.1, "Bi 6p": 0.13, "Au 5d": 0.74, "Te 5s": 0.014, "Te 5p": 0.74}}, "ground_state": {"method": "r²SCAN+rVV10", "program": "our DFT code", "energy_above_hull_meV_per_atom": 55, "magnetic_order": "none"}, "notes_on_the_results": {"notes": ["Part of Bi 6p lies far down, among the s bands, which pull its lower mark down to −9.2 eV, and can pull its centre too, which comes out at −3.69 eV, so neither is given as a value.", "Within 1.5 eV of the Fermi level the density of states, per eV and atom and averaged over about 0.1 eV, is highest (0.93) at −1.15 eV. Unaveraged, it is under 0.002, as in a gap or a very light band, from about +0.17 to +0.72 eV.", "The remaining notes are on the crystal's structure and ground state.", "The ground state's Fermi level lies about 0.1 eV below a gap of about 0.6 eV, with 1 hole between them for every 12 atoms."]}, "run_times": {"this_property": ["Our DFT code, r²SCAN+rVV10 single point with density of states (12 atoms, 300 k-points, 867-point k-mesh for the density of states): 43 s on 16 vCPUs (AMD EPYC)."]}}